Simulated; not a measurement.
{"formula": "Mg4Cu2Ga5", "space_group": "P2/m", "property": "Bader charges", "method": {"name": "r²SCAN, with Bader's analysis of the density", "program": "our DFT code", "known_error": "In our tests on over 100 crystals, our DFT code's and VASP's mean charges of an element differed by 0.01 e in the median, and by about 0.3 e at most, in perchlorates, where our DFT code's match a calculation with all the electrons."}, "notes": ["Sites are numbered by element in the order of the structure's list, and are given only where an element's atoms differ by 0.05 e or more.", "A Bader charge is not an oxidation state: in a salt it's usually smaller, and in an alloy it also counts how the atoms share the space.", "Our own script averages the atoms' charges, and gives any maximum of the density on a bond between two like atoms of a non-metal or metalloid to those atoms.", "Electrons between the atoms, as in an electride, count as an atom's unless the density has a maximum there."], "structure": {"cell": {"a": 6.733, "b": 3.123, "c": 8.905, "beta": 94.5}, "sites": [["Mg", "2m", 0.2388, 0, 0.5522], ["Mg", "2m", 0.3324, 0, 0.1179], ["Cu", "2n", 0.4382, 0.5, 0.3637], ["Ga", "1b", 0, 0.5, 0], ["Ga", "2n", 0.0667, 0.5, 0.3002], ["Ga", "2n", 0.3113, 0.5, 0.8314]], "relaxed_in": "r²SCAN", "starting_structure": "a calculated one from the Alexandria database"}, "values": {"mean_charges_e": {"Mg": 1.57, "Cu": -1.07, "Ga": -0.83}, "charges_of_unlike_sites_e": {"Ga1": -0.71, "Ga2": -0.86, "Ga3": -0.87}, "mean_basin_volumes_Å3": {"Mg": 6.2, "Cu": 20.6, "Ga": 24.2}}, "ground_state": {"method": "r²SCAN", "program": "our DFT code", "energy_above_hull_meV_per_atom": 74, "magnetic_order": "none"}, "run_times": {"this_property": ["Our DFT code, r²SCAN single point with Bader charges (11 atoms, 480 k-points): 15 s on 16 vCPUs (AMD EPYC)."]}}